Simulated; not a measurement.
{"property": "how strain changes a hop's barrier", "host": "β-Si3N4", "formula": "Si3N4", "defect": "an interstitial In", "symbol": "In_i", "method": "Plane-wave PAW DFT, in a supercell of 168 sites with one k-point away from Γ, Gaussian smearing of 0.01 eV and no symmetry, at 0 K and without vibrations, dispersion or spin–orbit coupling. The starts are the lowest form and the highest saddle of the lowest path for long-range travel that a search with elastic bands had found in r²SCAN, without strain and with an older build. r²SCAN relaxed the atoms to 0.005 eV/Å without strain, and to 0.01 at each strain of the series. The saddle, to twice those forces, came from a minimum-mode search that tested its curvature and order once but not its ends, and was mostly followed by relaxations across that mode and our own Newton steps along it. HSE06 and PBEsol each moved the atoms again, without strain. Each method has its own lattice and elastic constants, and its cutoff's middle is 570 eV in r²SCAN, 510 eV in HSE06 and 510 eV in PBEsol. Each relaxed cell was searched for lower electronic states. A strained one starts from the unstrained structure and magnetic order, so another form may come lower under strain. Dipoles come from the stress less the perfect supercell's, averaged over the defect's own symmetry. Charged formation energies have Kumagai and Oba's correction, with r²SCAN's static permittivity and its slope in the strain. Their dipoles take the band edge's own slope, in place of the program's estimated offset. A barrier is a plain difference of energies.", "known_error": "This kind missed its check against measurements. The main methods missed five measured migration volumes, all small, by 93% of their mean size on average. Only one was in a host with a gap, germanium, where r²SCAN has the right sign but over twice the size. No saddle's anisotropy was checked. A migration volume can depend on the supercell's size, mostly in oxides and Ge. In r²SCAN a larger supercell changed 13 of 77 migration volumes by over 10% and 0.5 Å³, with a median of 19% among those. Ten of them were among the 32 in oxides, and two among the five in Ge.", "definitions": "Strain and stress are positive in tension. The conventional cell's a lies along x and its b in the plane of x and y, and tensors are listed as xx, yy, zz, yz, xz and xy. The elastic dipole is minus the formation energy's slope in the strain, with the atoms' chemical potentials fixed. The relaxation volume is that energy's slope in the pressure, where 1 Å³ is 6.24 meV/GPa. It's the crystal's change of volume at a fixed number of sites. An atom's listed neighbours are only its nearest, and may leave out bonds that are over about a tenth longer. A charged defect's values depend on where its electrons go, and have the Fermi level tied to the valence band's top unless they name the conduction band. Where a strain splits either edge, dipoles and slopes take its mean. The barrier is the saddle's energy over the lowest form's, which needn't lie beside it, and leaves out the defect's formation. The migration dipole is the saddle's less the mean over the lowest form's orientations, and a positive migration volume means that pressure raises the barrier. Under biaxial strain the crystal is a film on the named plane with a free face, and under uniaxial stress a bar along the named direction with free sides, both by linear elasticity.", "notes": ["This charge needn't be the stable one at a given Fermi level.", "Without strain, one such path runs only along one line, or any equivalent one, and the search found none as low that spreads further."], "host_crystal": {"space_group": "P6_3/m", "a_b_c_Å": {"r²SCAN": [7.605, 7.605, 2.906], "HSE06": [7.598, 7.598, 2.903], "PBEsol": [7.624, 7.624, 2.91]}, "volume_per_atom_Å3": {"r²SCAN": 10.4, "HSE06": 10.36, "PBEsol": 10.46}, "bulk_modulus_GPa": {"r²SCAN": 254, "HSE06": 257, "PBEsol": 241}, "elastic_constants_in_r²SCAN_GPa": {"C11": 436, "C12": 197, "C13": 113, "C33": 569, "C44": 109, "C66": 120}, "band_gap_eV": {"r²SCAN": 4.99, "HSE06": 5.78, "PBEsol": 4.18}, "gap_under_pressure_meV_per_GPa": {"r²SCAN": 14.4, "HSE06": 13.8, "PBEsol": 13.3}}, "lowest_form": {"charge": 1, "net_spin_μB": 0, "structure_in_r²SCAN": {"point_group_within_0.1_Å": "-6", "in_words": "One In lies between the sites, with 3 N at 2.54 Å, 3 Si at 2.78 Å and 6 N at 2.82 Å.", "nearest_atoms_Å": ["In 0.00 0.00 0.00", "N -1.43 -2.10 0.00", "N 2.54 -0.18 0.00", "N -1.11 2.29 0.00", "Si -2.52 1.19 0.00", "Si 2.29 1.58 0.00", "Si 0.23 -2.77 0.00", "N 1.38 2.00 1.44", "N 1.04 -2.19 -1.43", "N -2.42 0.19 -1.43", "N 1.04 -2.19 1.44", "N 1.38 2.00 -1.43", "N -2.42 0.19 1.44"]}, "Bader_charges_and_volumes_in_r²SCAN": "In +0.69 e and 18.8 Å³; the perfect host's N -2.41 e and 15.9 Å³; the perfect host's Si +3.22 e and 3.1 Å³", "elastic_dipole_eV": {"r²SCAN": [17.5, 17.5, -0.3, 0.0, 0.0, 0.0], "HSE06": [17.3, 17.3, -0.5, 0.0, 0.0, 0.0], "PBEsol": [15.3, 15.3, -0.3, 0.0, 0.0, 0.0]}, "relaxation_volume_Å3": {"r²SCAN": 7.6, "HSE06": 7.4, "PBEsol": 7.0}, "relaxation_volume_with_the_Fermi_level_at_the_conduction_band_Å3": {"r²SCAN": 9.9, "HSE06": 9.6, "PBEsol": 9.1}}, "saddle": {"charge": 1, "net_spin_μB": 0, "structure_in_r²SCAN": {"point_group_within_0.1_Å": "-3", "in_words": "One In lies between the sites, with 6 N at 2.61 Å and 6 Si at 2.87 Å.", "nearest_atoms_Å": ["In 0.00 0.00 0.00", "N -1.41 -2.07 0.72", "N 1.09 -2.26 -0.72", "N -2.50 0.19 -0.72", "N 2.50 -0.19 0.72", "N 1.41 2.07 -0.72", "N -1.09 2.26 0.72", "Si -2.28 -1.58 -0.73", "Si -2.51 1.19 0.73", "Si 2.51 -1.19 -0.73", "Si -0.23 2.77 -0.73", "Si 2.28 1.58 0.73", "Si 0.23 -2.77 0.73"]}, "Bader_charges_and_volumes_in_r²SCAN": "In +0.70 e and 18.9 Å³", "elastic_dipole_eV": {"r²SCAN": [17.7, 17.7, -0.7, 0.0, 0.0, 0.0], "HSE06": [17.4, 17.4, -1.0, 0.0, 0.0, 0.0], "PBEsol": [15.4, 15.4, -0.8, 0.0, 0.0, 0.0]}, "relaxation_volume_Å3": {"r²SCAN": 7.6, "HSE06": 7.3, "PBEsol": 6.9}, "relaxation_volume_with_the_Fermi_level_at_the_conduction_band_Å3": {"r²SCAN": 9.9, "HSE06": 9.5, "PBEsol": 9.1}}, "hop": {"largest_moves_between_its_ends": "In by (0.0, 0.0, 1.4) Å", "barrier_eV": {"r²SCAN": 0.05, "HSE06": 0.05, "PBEsol": 0.05}, "migration_dipole_eV": {"r²SCAN": [0.2, 0.2, -0.4, 0.0, 0.0, 0.0], "HSE06": [0.2, 0.2, -0.5, 0.0, 0.0, 0.0], "PBEsol": [0.2, 0.2, -0.5, 0.0, 0.0, 0.0]}, "migration_volume_Å3": {"r²SCAN": 0.0, "HSE06": 0.0, "PBEsol": 0.0}, "slopes_of_the_barrier": {"meV_per_%_of_biaxial_strain": {"(0 0 1)": {"r²SCAN": -5, "HSE06": -5, "PBEsol": -5}}, "meV_per_%_of_strain_under_uniaxial_stress": {"[1 0 0]": {"r²SCAN": -2, "HSE06": -1, "PBEsol": -1}}}, "classical_rates_with_an_assumed_prefactor_of_1e13_per_s": {"at_400_°C": "A method's barrier is under 3 kT, so such a rate doesn't apply.", "at_1000_°C": "A method's barrier is under 3 kT, so such a rate doesn't apply."}}, "agreement_of_the_methods": "Each of the defect's volumes and slopes has 3 methods. Of the 4 that aren't close to zero, they agree on every sign, and their range is a median 8% of the largest size.", "series_in_r²SCAN": {"hydrostatic_pressure": {"volume_change_%": [-1.5, 0.0, 1.5], "pressure_GPa": [3.93, 0.0, -3.69], "lowest_form": {"mean_distance_from_In_to_its_9_nearest_N_Å": [2.716, 2.727, 2.739]}, "saddle": {"mean_distance_from_In_to_its_6_nearest_N_Å": [2.598, 2.607, 2.616]}, "barrier_eV": [0.047, 0.047, 0.047]}, "biaxial_strain_on_(0 0 1)": {"strain_%": [-2.0, -1.0, 0.0, 1.0, 2.0], "stress_GPa": [-12.22, -6.0, 0.0, 5.76, 11.26], "volume_change_per_unit_strain": 1.6, "lowest_form": {"mean_distance_from_In_to_its_9_nearest_N_Å": [2.692, 2.71, 2.727, 2.745, 2.764]}, "saddle": {"mean_distance_from_In_to_its_6_nearest_N_Å": [2.574, 2.591, 2.607, 2.624, 2.643]}, "barrier_eV": [0.058, 0.052, 0.047, 0.041, 0.037]}, "uniaxial_stress_along_[1 0 0]": {"strain_%": [-1.0, 0.0, 1.0], "stress_GPa": [-3.38, 0.0, 3.43], "volume_change_per_unit_strain": 0.46, "lowest_form": {"mean_distance_from_In_to_its_9_nearest_N_Å": [2.722, 2.727, 2.733]}, "saddle": {"mean_distance_from_In_to_its_6_nearest_N_Å": [2.602, 2.607, 2.612]}, "barrier_eV": [0.049, 0.047, 0.045]}}, "run_times": ["r²SCAN relaxation and search for lower states of the perfect supercell, in the DFT code (168 atoms): 95 s on 8 vCPUs (AMD EPYC).", "r²SCAN relaxation and search for lower states, in the DFT code (169 atoms): 180 s on 8 vCPUs (AMD EPYC).", "r²SCAN relaxations and searches for lower states under strain of the perfect supercell, in the DFT code, 3 runs (168 atoms): 158 to 314 s each on 8 vCPUs (AMD EPYC).", "r²SCAN relaxations and searches for lower states under strain, in the DFT code (169 atoms): 1,056 s on 8 vCPUs (AMD EPYC).", "r²SCAN saddle search and search for lower states, in the DFT code (169 atoms): 679 s on 8 vCPUs (AMD EPYC).", "r²SCAN saddle searches and searches for lower states under strain, in the DFT code (169 atoms): 829 s on 8 vCPUs (AMD EPYC).", "HSE06 relaxation and search for lower states of the perfect supercell, in the DFT code (168 atoms): 25 s on one H200.", "HSE06 relaxation and search for lower states, in the DFT code (169 atoms): 27 s on one H200.", "HSE06 saddle search and search for lower states, in the DFT code (169 atoms): 26 s on one H200.", "PBEsol relaxation and search for lower states of the perfect supercell, in the DFT code (168 atoms): 61 s on 8 vCPUs (AMD EPYC).", "PBEsol relaxation and search for lower states, in the DFT code (169 atoms): 93 s on 8 vCPUs (AMD EPYC).", "PBEsol saddle search and search for lower states, in the DFT code (169 atoms): 87 s on 8 vCPUs (AMD EPYC)."]}